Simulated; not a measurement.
{"formula": "MgPdPt2O6", "space_group": "Cmmm", "property": "point defect", "of": {"defect": "Mg on Pd's site"}, "method": {"name": "DD-RSH-CAM supercell at one k-point, with the atoms held where r²SCAN left them after a search in PBEsol, and corrected for its size", "program": "VASP 6.6.1, with our DFT code for the band gap and the permittivities, and pydefect 0.10.1 for the correction"}, "notes": ["Charges from +2 to −2 were calculated, in a supercell of 80 atoms whose images lie 9.5 Å apart. There, at one mean-value k-point, away from Γ, VASP relaxed twelve defect structures with PBEsol, and then, with r²SCAN, the best at each charge that the defect held. A relaxation stops, often at its first step in the second functional, once it is predicted to gain under 4 meV more in the first or 8 meV in the second, and that gain is counted. One that runs out of steps may have up to 50 meV left. The size correction (after Kumagai and Oba) uses a static permittivity of 11.5 to 13.6 by axis.", "An electron that might trap itself beside it wasn't sought. Only the nearest neighbours are listed, so longer bonds may be left out."], "caution": "The crystal's structure or ground state is in some doubt; see the notes after the results.", "values": {"host_band_gap_eV": 2.64, "stable_charges": [0], "transition_levels": []}, "structure": {"cell": {"a": 7.079, "b": 9.92, "c": 3.17}, "sites": [["Mg", "2a", 0, 0, 0], ["Pd", "2b", 0.5, 0, 0], ["Pt", "4f", 0.25, 0.25, 0.5], ["O", "4j", 0, 0.1482, 0.5], ["O", "8p", 0.2125, 0.3723, 0]], "relaxed_in": "r²SCAN", "starting_structure": "a calculated one from the Open Quantum Materials Database"}, "ground_state": {"method": "r²SCAN", "program": "our DFT code", "energy_above_hull_meV_per_atom": 0, "magnetic_order": "none"}, "notes_on_the_results": {"notes": ["VASP then ran DD-RSH-CAM on one of the defect's structures and on the perfect cell, with the atoms held. Those are the states that were stable in r²SCAN or might become so, and the hybrid hasn't tested any other charge. The valence-band top is the perfect cell's highest level, moved by r²SCAN's step from its k-point to the true top, and the gap of 2.6 eV is DD-RSH-CAM's by our DFT code. These values leave out spin–orbit coupling, which hardly changes the ground state's gap. DD-RSH-CAM's share of exact exchange falls from 100% at short range to 12% at long range, which is the inverse of the crystal's electronic permittivity, and is half way between at 0.3 Å. Where a band edge is made of d levels whose shell isn't full, DD-RSH-CAM's gap can be far too wide: by 1 to 3 eV in the monoxides from MnO to NiO (Liu et al., 2020, J. Phys.: Condens. Matter 32, 015502). In our tests it is 0.7 eV too wide in TiO₂, whose shell is empty, and in LiCoO₂, whose cobalt has no moment, it is 6.5 eV where HSE06 gives 4.2.", "The defect is neutral at every Fermi level, with no level found in the gap. No positive state was found to be stable in the gap. No negative state was found to be stable in the gap.", "Counting from the valence-band top, the study from r²SCAN's energies, in HSE06's gap of 2.2 eV, has no level in the gap.", "At a charge of 0, it has 4 O at 1.95 Å, where Pd had 4 O at 1.97 Å.", "The remaining notes are on the crystal's structure and ground state.", "In our tests on compounds of Rh, Ir, Pd, Pt or Au with oxygen or a halogen, so narrow a gap in r²SCAN was typically 45 to 65% narrower than HSE06's, which may itself be too wide."], "on_the_method": {"known_error": "This sort of defect wasn't checked systematically, but donors' levels deeper than 0.1 eV were 0.4 eV from measured ones on average, and anion vacancies' 0.2 eV."}}, "run_times": {"this_property": ["Our DFT code, r²SCAN DFPT permittivity and Born charges with their ground state (10 atoms, 240 k-points, further k-points of its own for the field's response): 24 s on 16 vCPUs (AMD EPYC).", "Our DFT code, RPA@r²SCAN dielectric matrix at one q-point with its ground state (10 atoms, 9 k-points, 999 empty bands, 150 eV screening cutoff): 7 s on 16 vCPUs (AMD EPYC).", "Our DFT code, DD-RSH-CAM single point (10 atoms, 150 k-points): 55 s on 16 vCPUs (AMD EPYC).", "Our DFT code, DD-RSH-CAM's screened stand-in single point with band energies (10 atoms, 150 k-points, bands at 5 k-points): 51 s on 16 vCPUs (AMD EPYC).", "Our DFT code, r²SCAN single point (10 atoms, 105 k-points): 7 s on 4 vCPUs (AMD EPYC).", "Our DFT code, HSE06 single point with band energies (10 atoms, 150 k-points, bands at 5 k-points): 94 s on 16 vCPUs (AMD EPYC).", "Our DFT code, r²SCAN single point with band energies (10 atoms, 150 k-points, bands at 4 k-points): 8 s on 4 vCPUs (AMD EPYC).", "Our DFT code, r²SCAN DFPT Γ-point phonons, permittivity and Born charges with their ground state (10 atoms, 240 k-points, further k-points of its own for the field's response): 43 s on 16 vCPUs (AMD EPYC).", "pydefect, finite-size charge corrections, 13 runs: 2 to 3 s each on 4 vCPUs (Intel Xeon), summing to 28 s.", "Its runs, timed or not, include those on the perfect crystal, and the semilocal search for the defect's structures."]}}